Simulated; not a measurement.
{"formula": "Na2ZnBr4", "space_group": "Pnma", "property": "effective masses", "method": {"name": "r²SCAN+rVV10 without spin–orbit coupling or phonons, as the bare bands' conductivity masses, averaged over each edge's carriers at 300 K", "program": "The DFT code and BoltzTraP2 26.3.1", "known_error": "In our tests against HSE06 with spin–orbit coupling, r²SCAN's mean masses were 8% off for the electrons of 12 semiconductors and 13% off for the holes of nine, which were mostly too light."}, "notes": ["A carrier's mass is the harmonic mean over directions.", "The distance to the next band is the least at one k-point, among the states within 0.1 eV of the edge.", "The remaining notes are on the crystal's structure and ground state.", "The gap of a halide in r²SCAN+rVV10 is typically 25 to 35% too narrow, by our tests."], "caution": "The crystal's structure or ground state is in some doubt; see the notes after the results.", "values": {"electron_mass_mₑ": 0.39, "electron_masses_by_direction_mₑ": {"along c": 0.37, "along b": 0.38, "along a": 0.42}, "electron_density_of_states_mass_mₑ": 0.38, "effective_density_of_conduction_states_at_300_K_per_cm3": 5.9e+18, "conduction_bottom_at": "Γ", "distance_to_the_next_conduction_band_eV": 0.62, "hole_mass_mₑ": 2.7, "hole_masses_by_direction_mₑ": {"along a": 2.2, "along b": 2.8, "along c": 3.5}, "hole_density_of_states_mass_mₑ": 3.2, "effective_density_of_valence_states_at_300_K_per_cm3": 1.5e+20, "valence_top_at": "Γ", "distance_to_the_next_valence_band_eV": 0.0}, "structure": {"cell": {"a": 14.264, "b": 8.386, "c": 6.713}, "sites": [["Na", "4a", 0, 0, 0], ["Na", "4c", 0.2323, 0.25, 0.4897], ["Zn", "4c", 0.4101, 0.25, 0.9033], ["Br", "4c", 0.0671, 0.25, 0.7378], ["Br", "4c", 0.4094, 0.25, 0.258], ["Br", "8d", 0.1671, 0.5216, 0.254]], "relaxed_in": "r²SCAN+rVV10", "starting_structure": "a measured one from the Crystallography Open Database"}, "ground_state": {"method": "r²SCAN+rVV10", "program": "dft", "energy_above_hull_meV_per_atom": 0, "magnetic_order": "none"}, "notes_on_the_results": {"notes": ["The remaining notes are on the crystal's structure and ground state.", "Learned potentials relaxed some other structures of this formula and put them higher, and DFT didn't calculate them, so one may still be lower."]}, "run_times": {"this_property": ["r²SCAN+rVV10 single point with band energies, 6 runs (28 atoms, 12 k-points): from 19 s (bands at 24 k-points) to 64 s (bands at 320 k-points) on 16 vCPUs (AMD EPYC), summing to 4.2 min.", "BoltzTraP2, band interpolation and Boltzmann transport (28 atoms, 18 bands, 441 irreducible k-points): 11 s on 4 vCPUs (Intel Xeon).", "Together these used 68 vCPU-minutes."]}}